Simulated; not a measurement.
{"formula": "RhPS", "space_group": "P2_13", "property": "large polarons", "method": {"name": "r²SCAN, by Fröhlich's model and Feynman's solution of it, from the band masses, the Born charges and the vibrations at Γ", "program": "dft", "known_error": "In our tests on six simple semiconductors and halides, the electrons' coupling lay within 20% of the value that follows from measurements in five (listed by Devreese, arXiv:cond-mat/0004497) and was half of it in CuCl (whose measured phonon we took from memory), and holes, edges of d or f bands and compounds of Pb, Bi or Po weren't tested."}, "notes": ["Masses are in electron masses, at the polar phonons' energy from each band edge, and α is the Fröhlich coupling. The model leaves out short-range forces, which can trap a carrier whatever its α.", "Here k is in the reciprocal vectors of the cell that is given.", "The remaining notes are on the crystal's structure and ground state.", "The gap in r²SCAN is typically 20 to 30% too narrow, by our tests."], "structure": {"cell": {"a": 5.664}, "sites": [["Rh", "4a", 0.0065, 0.0065, 0.0065], ["P", "4a", 0.6097, 0.6097, 0.6097], ["S", "4a", 0.39, 0.39, 0.39]], "relaxed_in": "r²SCAN", "starting_structure": "a calculated one from the Materials Project"}, "values": {"electron_frohlich_coupling": 0.207, "electron_polaron_binding_meV": 9.9, "electron_polaron_mass_m_e": 1.6, "hole_frohlich_coupling": 0.106, "hole_polaron_binding_meV": 5.1, "hole_polaron_mass_m_e": 0.46, "mean_longitudinal_polar_phonon_meV": 48}, "ground_state": {"method": "r²SCAN", "program": "dft", "energy_above_hull_meV_per_atom": 17, "magnetic_order": "none"}, "notes_on_the_results": {"notes": ["ε∞ is 15.65 and ε₀ is 18.3, and 1/ε∞ − 1/ε₀, as a mean over directions, is 0.00932. The longitudinal polar modes that screen most lie between 40 and 59 meV.", "Electrons, at a point near k = (0.33, 0.12, 0.02): the conductivity mass is 1.5, and α uses ⟨√m⟩² = 1.7. Summed over the polar modes, α is 0.21, and with a mean phonon of 48 meV the length √(ħ/2mω) is 6.8 Å. The polaron is bound by 9.9 meV, and its mass is 1.6. With the band's anisotropy, the coupling adds to the polaron's mass, to first order, as α = 0.26 would in a round band. By direction and band, the masses run from about 0.67 to 4.1 or more, so one mass stands for them only roughly. Another valley at a point near k = (0.4, 0.4, 0.4), 0.08 eV further from the gap, is left out.", "Holes, at a point near k = (0.43, 0, 0.41): the conductivity mass is 0.46, and α uses ⟨√m⟩² = 0.45. Summed over the polar modes, α is 0.11, and with a mean phonon of 48 meV the length √(ħ/2mω) is 13.4 Å. The polaron is bound by 5.1 meV, and its mass is 0.46. By direction and band, the masses run from about 0.28 to 0.88 or more, so one mass stands for them only roughly.", "Each band within 0.12 eV of an edge is calculated out to 0.4 Å⁻¹ from it, and interpolated smoothly between the calculated directions. The conductivity mass is from the carriers' mean squared speed in those bands, by Boltzmann's weights. Their kT is set to two fifths of the phonons' energy, so that a parabolic band's current would be carried at that energy.", "For the coupling and the range of masses, a band is taken as a parabola in each direction, which understates α and the polaron's mass where it flattens further out. Where it doesn't reach the phonons' energy, the parabola is fitted where it comes nearest to that, and is rough. In the coupling, a split-off band counts by its Boltzmann factor at 300 K, or is left out if it's over 0.04 eV away and flat in some direction. A polaron's mass is the conductivity mass times the factor that Feynman's whole solution gives for the ellipsoid that best fits its band.", "The remaining notes are on the crystal's structure and ground state.", "The crystal lies 17 meV per atom above another structure of this formula, one from Alexandria in space group Pca2_1."]}, "run_times": {"this_property": ["r²SCAN DFPT Γ-point phonons, permittivity and Born charges with their ground state (12 atoms, 5×5×5 k-mesh, further k-points of its own for the field's response): 28 s on 16 vCPUs (AMD EPYC).", "r²SCAN single point with band energies, 2 runs (12 atoms, 54 k-points): 11 s (bands at 196 k-points) and 22 s (bands at 393 k-points) on 16 vCPUs (AMD EPYC).", "r²SCAN single point with band energies, 3 runs (12 atoms, 54 k-points): from 7 s to 8 s (both of those: bands at 7 k-points) on 4 vCPUs, summing to 23 s.", "Together these used 18 vCPU-minutes."]}}